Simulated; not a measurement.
{"material": "amorphous Hf₅₀La₃₉Al₁₁ oxynitride with 13% N", "nominal_atomic_percent": {"Al": 4.16, "Hf": 18.92, "La": 14.75, "N": 8.08, "O": 54.09}, "how_its_cells_were_made": "The learned potential PET-MAD-S 1.6 cooled 6 melts of about 99 atoms (starting temperature 4300 to 4500 K) at 95 to 98 K/ps, with its pressure corrected to DFT's, to 45% of their starting temperature, and then to 300 K in a few ps. VASP, in r²SCAN+rVV10 without spin, then relaxed each glass's atoms and volume at 0 K. Springs kept the hot anions from pairing. So fast a quench leaves more disorder than a real glass has, and the composition may really crystallise or unmix.", "cell": "Number 6 of 6. One cell's values scatter about the glass's.", "atoms_in_the_cell": {"Al": 4, "Hf": 19, "La": 14, "N": 8, "O": 53}, "structure": {"method": "A learned potential's quench, last relaxed in r²SCAN+rVV10 by our DFT code.", "cubic_cell_side_angstrom": 11.156, "positions_angstrom": {"Al": [[0.66, 2.19, 8.96], [4.41, 10.07, 2.78], [9.13, 4.98, 3.46], [1.38, 7.7, 8.36]], "Hf": [[8.57, 0.61, 6.83], [11.05, 5.44, 9.47], [10.01, 3.51, 0.5], [2.47, 1.35, 2.72], [8.06, 6.54, 9.24], [5.13, 5.68, 0.03], [6.97, 8.83, 6.68], [9.97, 9.82, 8.83], [2.05, 4.48, 7.29], [2.54, 3.89, 0.2], [6.88, 2.8, 5.24], [0.72, 0.37, 11.05], [6.15, 8.73, 0.03], [6.2, 11.04, 9.0], [2.3, 10.41, 8.32], [1.29, 1.52, 5.76], [5.75, 5.9, 6.89], [7.7, 10.14, 3.41], [8.65, 0.57, 0.03]], "La": [[2.55, 8.08, 0.35], [2.96, 7.94, 5.62], [9.69, 1.57, 3.41], [0.68, 9.63, 3.28], [9.95, 4.03, 6.33], [6.23, 7.04, 3.48], [4.02, 4.0, 4.24], [4.51, 0.22, 5.76], [7.89, 3.13, 9.19], [1.03, 5.8, 3.25], [4.24, 2.62, 8.61], [5.84, 2.07, 1.28], [10.11, 7.78, 6.12], [9.35, 7.48, 1.0]], "N": [[5.31, 7.66, 6.02], [8.05, 2.71, 6.95], [0.27, 8.95, 7.79], [8.38, 0.5, 9.02], [8.93, 9.7, 7.05], [9.25, 5.18, 10.51], [2.59, 3.24, 2.16], [4.17, 0.16, 8.34]], "O": [[0.76, 0.97, 3.84], [6.69, 10.75, 11.06], [6.04, 1.83, 9.73], [10.42, 1.47, 6.1], [0.47, 7.65, 1.83], [9.65, 5.85, 7.99], [0.45, 0.37, 8.83], [0.97, 7.07, 9.94], [1.18, 6.26, 7.32], [0.82, 7.81, 4.67], [7.77, 8.53, 4.82], [4.7, 8.89, 1.54], [7.91, 0.5, 2.04], [6.29, 4.95, 5.24], [1.64, 11.0, 1.55], [7.55, 6.98, 7.3], [2.11, 10.9, 6.3], [3.07, 9.7, 3.85], [6.54, 10.86, 6.94], [1.81, 2.03, 10.42], [9.15, 8.15, 9.77], [5.16, 2.42, 6.27], [10.14, 10.36, 10.99], [6.3, 5.25, 8.93], [8.3, 6.25, 2.69], [4.59, 3.68, 10.97], [7.05, 6.91, 11.07], [8.55, 3.57, 4.3], [7.73, 0.86, 4.85], [3.13, 6.17, 4.06], [8.11, 2.59, 0.41], [4.61, 7.54, 10.54], [3.1, 5.78, 0.6], [3.91, 4.96, 6.75], [7.48, 8.82, 1.83], [9.69, 10.26, 3.68], [5.55, 5.5, 1.9], [6.44, 9.0, 9.07], [10.46, 1.46, 1.19], [4.25, 0.55, 2.15], [2.6, 4.42, 9.21], [0.58, 4.47, 0.02], [10.18, 5.7, 4.68], [5.83, 2.73, 3.46], [0.18, 3.81, 8.28], [10.27, 4.15, 2.4], [2.91, 8.48, 8.05], [1.99, 2.25, 7.61], [3.07, 1.76, 4.63], [1.91, 10.01, 10.31], [5.73, 10.1, 3.94], [1.23, 3.7, 5.53], [10.29, 2.26, 10.01]]}}, "density": {"method": "The volume that VASP's r²SCAN+rVV10 gave after the learned potential's quench.", "known_error": "It was 4% from the measured density (root mean square) in 45 oxide glasses and dense films.", "g_per_cm3": 7.66}, "thermal_conductivity": {"method": "Calculated by the harmonic theory of Allen and Feldman, in r²SCAN+rVV10 without spin, by our plane-wave PAW DFT code. That relaxed the cell's atoms again at its volume, to 0.003 eV/Å, and found its force constants by perturbation theory, at 500 eV and Γ. They were interpolated to 4×4×4 wavevectors, with the long-ranged forces of the Born charges. A mode's diffusivity sums its couplings to the others by the heat flux, and we gave that sum's delta function a Gaussian's standard deviation of 1 meV, which is four spacings of the lower half of the modes. The modes have Bose–Einstein statistics, and the structure is frozen at every temperature. Anharmonicity, the long free paths of sound waves, any electrons' heat and a film's interfaces are left out.", "known_error": "It usually reads low, and it failed its check on films. For about 55 bulk oxide glasses at room temperature, it gave a median 0.8 of the measured value, and 0.65 to 1.1 for eight in ten. About a quarter of those were measured as diffusivities, which we multiplied by our own heat capacities. For 19 oxide and nitride films the median was 0.8 too, but that range was 0.5 to 1.6, and it predicted the changes between one laboratory's films no better than assuming none. In–Zn and In–Ga–Zn oxides read 0.45 to 0.75, and no oxide of Hf or Zr could be checked. Other temperatures are nearly unchecked, and the cold values can be much lower still, as Si₃N₄'s was at 100 K.", "at_300_k_w_per_m_k": 0.754, "along_x_y_and_z_at_300_k_w_per_m_k": [0.799, 0.748, 0.715], "by_temperature_w_per_m_k": {"100 K": 0.401, "150 K": 0.537, "200 K": 0.636, "250 K": 0.706, "300 K": 0.754, "400 K": 0.813, "500 K": 0.846, "600 K": 0.865}}, "dielectric_response": {"method": "Perturbation theory in r²SCAN+rVV10 by our DFT code, on a shifted 2×2×2 mesh, with the ions' part from the harmonic modes at Γ. One soft mode can dominate that part in a cell.", "known_error": "These weren't themselves checked against measurements. In 356 oxide cells both constants were a median 2% above those of a method in VASP, whose static constant erred by about 25% against measured oxides. That one was 1.6 to 1.8 times too high for five of nine films with much La or Zr, and only 0.4 to 0.6 of the four highest measured constants, those of Nb₂O₅, SrTa₂O₆, LaLuO₃ and a bismuth borate.", "electronic_dielectric_constant": 4.53, "static_dielectric_constant": 22.8, "mean_born_charges_e": {"Al": 2.79, "Hf": 4.74, "La": 4.16, "N": -3.16, "O": -2.53}}, "run_times": ["r²SCAN+rVV10 relaxation, perturbation theory with a field and Allen–Feldman sums in our DFT code (98 atoms): 947 s on 16 vCPUs (AMD EPYC)."]}